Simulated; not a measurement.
{"formula": "Na3MnNp2N6", "space_group": "C2/m", "property": "orbital make-up of the electronic states", "method": {"name": "r²SCAN, with Löwdin's projections of the states", "program": "our DFT code", "known_error": "In our tests on 61 crystals, our DFT code and VASP agreed within 0.05 eV on a centre and 1 point on a share nine times in ten, but another choice of orbitals often changes a share by 10 to 60% of itself, and typically moves a centre by 0.1 eV, or by 0.3 for an early metal's d and 0.7 for a metal's p."}, "notes": ["Our DFT code projects the states on free atoms' orbitals, made orthogonal by Löwdin's method, and our own script averages over energy, so counts and shares are approximate.", "A shell's centre is the mean energy of the middle 80% of its filled states, over all its element's atoms, and its marks are the means around their 10% and 90% points. Its count includes its share of the bonds, so a formally empty shell has one too.", "What a shell has below the lowest energy that is counted, as in the 2s bands of N, O and F, is left out, so its count can be short.", "Energies are from the valence-band top, and states are counted down to −12 eV. A shell may have gaps between its marks, so its centre is a mean and needn't be a level. Weight in a distant band can pull a mark far out, and the centre too.", "In reality the 5f states of Np are much changed by spin–orbit coupling and by correlation, which are left out, so their figures are only a rough guide.", "The shares of the highest filled and the lowest empty state are means over any states that are degenerate with them. Those within 0.3 eV can differ, since a flatter band nearby can outweigh that state.", "The rest of the states lies in shells that aren't named, such as most elements' outer s, or in no orbital, as between the atoms. Most metals' empty p shells aren't projected on, so their neighbours' counts and shares take in part of that weight.", "The d shell of Np is wide enough to take in part of the neighbours' states, so its weight in the filled states can be too high.", "The remaining notes are on the crystal's structure and ground state.", "One of its competing phases is an azide, and r²SCAN makes azides too stable beside N₂. So an azide can seem stable though the real one would release energy by giving off N₂.", "A partly filled 5f shell has several states in r²SCAN, and a calculation can end in one that is up to 0.1 eV per atom above the lowest, with another gap and another ranking of the magnetic orders.", "The ground state's moments on neptunium are the spins alone, without the orbital moments that spin–orbit coupling brings. The real moments on neptunium, and their order, may be quite different, or they may vanish.", "r²SCAN puts the filled 5f levels of neptunium too high and the empty ones too low, so the real gap may be much wider than r²SCAN's.", "r²SCAN can choose the wrong magnetic order, or give one to a crystal that really has none."], "structure": {"cell": {"a": 5.514, "b": 10.4, "c": 5.786, "beta": 105.08}, "sites": [["Na", "2a", 0, 0, 0], ["Na", "4g", 0, 0.3434, 0], ["Mn", "2d", 0, 0.5, 0.5], ["Np", "4h", 0, 0.1636, 0.5], ["N", "4i", 0.239, 0, 0.6832], ["N", "8j", 0.2453, 0.1683, 0.3052]], "relaxed_in": "r²SCAN", "starting_structure": "a calculated one from the Alexandria database"}, "values": {"filled_shells": {"Mn 3d": {"electrons_per_atom": 5.1, "centre_eV": -2.88, "lower_mark_eV": -4.2, "upper_mark_eV": -0.7}, "Np 6d": {"electrons_per_atom": 1.9, "centre_eV": -3.56, "lower_mark_eV": -5.2, "upper_mark_eV": -1.6}, "Np 5f": {"electrons_per_atom": 3.8, "centre_eV": -1.47, "lower_mark_eV": -3.3, "upper_mark_eV": -0.3}, "N 2p": {"electrons_per_atom": 3.9, "centre_eV": -2.67, "lower_mark_eV": -4.3, "upper_mark_eV": -1.0}}, "shares_within_0.3_eV_of_the_valence_band_top_percent": {"Np 5f": 50, "N 2p": 25, "Mn 3d": 19, "Np 6d": 3, "the rest": 3}, "shares_within_0.3_eV_of_the_conduction_band_bottom_percent": {"Np 5f": 75, "Mn 3d": 10, "N 2p": 9, "Np 6d": 2, "the rest": 3}, "shares_of_the_highest_filled_state_percent": {"Np 5f": 37, "N 2p": 32, "Mn 3d": 24, "Np 6d": 5, "the rest": 2}, "shares_of_the_lowest_empty_state_percent": {"Np 5f": 68, "Mn 3d": 16, "N 2p": 11, "Np 6d": 3, "the rest": 3}}, "ground_state": {"method": "r²SCAN", "program": "our DFT code", "energy_above_hull_meV_per_atom": 27, "magnetic_order": "antiferromagnetic"}, "run_times": {"this_property": ["Our DFT code, r²SCAN single point with density of states (24 atoms, 108 k-points, 660-point k-mesh for the density of states, spin-polarised): 4.6 min on 16 vCPUs (Intel Xeon)."]}}